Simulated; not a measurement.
{"conductor": "Os2Al3 (Os2Al3 type)", "space_group": "I4/mmm (139)", "shape": "a free-standing (001) film with both faces ending in Al that, as cut, lies 1.26 Å above the next layer, of Os", "atoms_in_the_bare_cut's_repeat": "Al3Os2", "nominal_thickness_nm_at_r²SCAN's_lattice": 0.71, "series": ["The (001) films of Os2Al3 (Os2Al3 type) with both faces ending in Al that, as cut, lies 1.26 Å above the next layer, of Os", "Conductors' bare films of about 0.7 nm in thickness"], "about": "The ballistic conductance counts the channels that are open along the current, with the atoms at rest. It's the most that this perfect periodic structure could pass, with ideal contacts, and isn't a resistivity: a real line conducts far less once it's longer than a mean free path, and roughness can scatter its surface's states most.", "method": "Plane-wave PAW DFT in VASP, in r²SCAN, PBEsol, RPBE and PBEsol+SOC, at 450 eV, with the datasets Al and Os, about 15 Å of vacuum and no dipole correction. The structure is r²SCAN's, and in PBEsol and RPBE it's scaled evenly to that method's own bulk volume, without being relaxed again. PBEsol+SOC adds spin–orbit coupling to PBEsol's converged potential, without further self-consistency. The self-consistent run, which gives the work function, has a Gaussian smearing of 0.06 eV, and k-points that span 60 Å or more. In its fixed potential we took the bands and their slopes at 255 k-points in r²SCAN, on a mesh that is 2 times as fine near the Fermi level. Our own script then continued each level linearly across its cell of that mesh, found the chemical potential at 300 K, and averaged the number of open channels over the electrons' energies. The bulk's values are calculated likewise, along the same direction. The nominal thickness is that of a layer that holds the conductor's atoms at the bulk's mean volume for an atom. The excess energy is at 0 K, over as much of the bulk crystal as its atoms make. 1 fΩ m² is 10⁻¹⁵ Ω m², and one quantum is 77.5 µS.", "structure_found_by": "It's a flat cut through the crystal. It keeps r²SCAN's bulk lattice along its plane, in the shortest repeat. PBEsol relaxed all its atoms, both as cut and from a shaken start with no symmetry. The shaken one ended no lower, to within 4 meV, so r²SCAN then relaxed the other. Longer repeats and other packings weren't searched, so it needn't be the lowest form, and a real film might reconstruct or break up. r²SCAN's relaxation has 0.1 eV of smearing, and k-points that span 40 Å or more. With those it also tried a start with parallel moments and one with mixed signs. No moment of 0.1 μB stayed that lowers the cell by 3 meV, so the final runs start with no spin.", "tests": "Our sums gave free electrons' exact conductance within 1% in one, two and three dimensions, but they can miscount at a node or a small gap, usually upwards, unless the mesh there is very fine. Several metals' bulk conductances are within about 1% of those that a second code, our DFT code, gave by another method, and CoSi's and CuAl2's within 3%. A finer mesh moved most tested bulks' by at most about 1%. In seven films, of Cu, Ru, Mo, NiAl, MoP, CoSi and NbAs, a cutoff of 600 eV, 5 Å more vacuum, denser k-points or a finer mesh for the bands moved r²SCAN's conductance by at most 1.1%, its excess energy by 0.4% and its work function by 0.03 eV (0.7%). ", "lab_check": "The conductance hasn't been checked against measurements. The work functions missed our check, on 24 clean faces of ten elements, in films of 1.5 nm or more, against Derry, Kern and Worth's recommended values (as arXiv:1902.07811 quotes them). On average r²SCAN's were 0.28 eV (5.9%) off, PBEsol's 0.20 eV (4.2%) and RPBE's 0.41 eV (8.7%), mostly too low, where our mark was 5%. Their changes between faces were 38 to 43% off, against a mark of 35%, though about 89% had the right sign.", "results": {"r²SCAN": {"ballistic_conductance_along": {"[010]": {"in_quanta_of_2e2_over_h_per_nm_of_width": 4.6, "per_area_of_the_cross_section_per_fOhm_m2": 0.503, "the_bulk's_per_fOhm_m2": 0.534, "over_the_bulk's": 0.942, "quanta_with_the_chemical_potential_shifted_by_eV": {"-0.2": 6.19, "-0.1": 5.22, "+0.1": 4.24, "+0.2": 4.04}, "conductivity_over_the_bulk's_if_all_states_had_one_lifetime": 0.978}, "[110]": {"in_quanta_of_2e2_over_h_per_nm_of_width": 4.3, "per_area_of_the_cross_section_per_fOhm_m2": 0.471, "the_bulk's_per_fOhm_m2": 0.558, "over_the_bulk's": 0.844, "quanta_with_the_chemical_potential_shifted_by_eV": {"-0.2": 5.7, "-0.1": 4.86, "+0.1": 3.99, "+0.2": 3.78}, "conductivity_over_the_bulk's_if_all_states_had_one_lifetime": 0.978}}, "density_of_states_at_the_chemical_potential_per_eV_and_atom_of_the_conductor": 0.217, "the_bulk's_density_of_states": 0.296, "work_function_eV": 3.35, "excess_energy_eV_per_atom": 0.408, "excess_energy_per_nominal_surface_J_m2": 1.7}, "PBEsol": {"lengths_scaled_by": 0.9995, "ballistic_conductance_along": {"[010]": {"in_quanta_of_2e2_over_h_per_nm_of_width": 4.59, "per_area_of_the_cross_section_per_fOhm_m2": 0.502, "the_bulk's_per_fOhm_m2": 0.558, "over_the_bulk's": 0.9, "quanta_with_the_chemical_potential_shifted_by_eV": {"-0.2": 7.47, "-0.1": 5.55, "+0.1": 4.29, "+0.2": 4.04}, "conductivity_over_the_bulk's_if_all_states_had_one_lifetime": 1.0}, "[110]": {"in_quanta_of_2e2_over_h_per_nm_of_width": 4.34, "per_area_of_the_cross_section_per_fOhm_m2": 0.476, "the_bulk's_per_fOhm_m2": 0.579, "over_the_bulk's": 0.821, "quanta_with_the_chemical_potential_shifted_by_eV": {"-0.2": 7.03, "-0.1": 5.24, "+0.1": 4.05, "+0.2": 3.8}, "conductivity_over_the_bulk's_if_all_states_had_one_lifetime": 1.0}}, "density_of_states_at_the_chemical_potential_per_eV_and_atom_of_the_conductor": 0.218, "the_bulk's_density_of_states": 0.339, "work_function_eV": 3.38, "excess_energy_eV_per_atom": 0.424, "excess_energy_per_nominal_surface_J_m2": 1.76}, "RPBE": {"lengths_scaled_by": 1.0121, "ballistic_conductance_along": {"[010]": {"in_quanta_of_2e2_over_h_per_nm_of_width": 4.5, "per_area_of_the_cross_section_per_fOhm_m2": 0.487, "the_bulk's_per_fOhm_m2": 0.537, "over_the_bulk's": 0.907, "quanta_with_the_chemical_potential_shifted_by_eV": {"-0.2": 7.03, "-0.1": 5.36, "+0.1": 4.22, "+0.2": 3.95}, "conductivity_over_the_bulk's_if_all_states_had_one_lifetime": 0.997}, "[110]": {"in_quanta_of_2e2_over_h_per_nm_of_width": 4.25, "per_area_of_the_cross_section_per_fOhm_m2": 0.459, "the_bulk's_per_fOhm_m2": 0.557, "over_the_bulk's": 0.824, "quanta_with_the_chemical_potential_shifted_by_eV": {"-0.2": 6.54, "-0.1": 5.03, "+0.1": 3.97, "+0.2": 3.72}, "conductivity_over_the_bulk's_if_all_states_had_one_lifetime": 0.997}}, "density_of_states_at_the_chemical_potential_per_eV_and_atom_of_the_conductor": 0.225, "the_bulk's_density_of_states": 0.349, "work_function_eV": 3.26, "excess_energy_eV_per_atom": 0.368, "excess_energy_per_nominal_surface_J_m2": 1.49}, "PBEsol+SOC": {"lengths_scaled_by": 0.9995, "ballistic_conductance_along": {"[010]": {"in_quanta_of_2e2_over_h_per_nm_of_width": 4.76, "per_area_of_the_cross_section_per_fOhm_m2": 0.521, "the_bulk's_per_fOhm_m2": 0.565, "over_the_bulk's": 0.922, "quanta_with_the_chemical_potential_shifted_by_eV": {"-0.2": 7.51, "-0.1": 5.99, "+0.1": 4.14, "+0.2": 3.89}, "conductivity_over_the_bulk's_if_all_states_had_one_lifetime": 1.19}, "[110]": {"in_quanta_of_2e2_over_h_per_nm_of_width": 4.29, "per_area_of_the_cross_section_per_fOhm_m2": 0.469, "the_bulk's_per_fOhm_m2": 0.554, "over_the_bulk's": 0.847, "quanta_with_the_chemical_potential_shifted_by_eV": {"-0.2": 6.69, "-0.1": 5.44, "+0.1": 3.69, "+0.2": 3.43}, "conductivity_over_the_bulk's_if_all_states_had_one_lifetime": 1.19}}, "density_of_states_at_the_chemical_potential_per_eV_and_atom_of_the_conductor": 0.271, "the_bulk's_density_of_states": 0.395}}, "agreement_on_the_conductance_per_area": {"[010]": {"range_across_methods_as_percent_of_their_mean": 7, "it_is": "below the bulk's in every method"}, "[110]": {"range_across_methods_as_percent_of_their_mean": 3, "it_is": "below the bulk's in every method"}}, "inside_the_film": {"about": "In r²SCAN. The shares of the conductance along [010] weigh each state by its projections on the atoms' spheres, which favour d orbitals.", "layers": 5, "spacings_of_the_top_layers_in_the_bulk_and_here_A": [[1.262, 1.18], [1.513, 1.537], [1.513, 1.537]], "percent_of_the_conductance_by_layer_from_the_top": [["Al", 3.4], ["Os", 45.9], ["Al", 1.4], ["Os", 45.9], ["Al", 3.4]]}, "structure_in_r²SCAN": {"repeat_A": [[3.1062, 0.0, 0.0], [0.0, 3.1062, 0.0]], "currents'_directions": {"[010]": [1.0, 0.0, 0.0], "[110]": [0.707, -0.707, 0.0]}, "atoms_A": [["Al", 0.0, 0.0, 7.533], ["Os", 1.553, 1.553, 8.713], ["Al", 0.0, 0.0, 10.25], ["Os", 1.553, 1.553, 11.787], ["Al", 0.0, 0.0, 12.967]]}, "run_times": ["r²SCAN relaxation of a bulk crystal, in VASP, 2 runs (5 atoms): 570 to 587 s each on 16 vCPUs (AMD EPYC, Intel Xeon).", "r²SCAN bands of a bulk crystal, in VASP (5 atoms): 2,963 s on 32 vCPUs (AMD EPYC).", "PBEsol relaxation of a bulk crystal, in VASP, 2 runs (5 atoms): 87 to 147 s each on 16 vCPUs (AMD EPYC).", "PBEsol bands of a bulk crystal, in VASP (5 atoms): 611 s on 32 vCPUs (AMD EPYC).", "RPBE relaxation of a bulk crystal, in VASP, 2 runs (5 atoms): 107 to 230 s each on 16 vCPUs (AMD EPYC).", "RPBE bands of a bulk crystal, in VASP (5 atoms): 566 s on 32 vCPUs (AMD EPYC).", "PBEsol bands with spin–orbit coupling of a bulk crystal, in VASP (5 atoms): 3,142 s on 32 vCPUs (Intel Xeon).", "PBEsol relaxation of a film, in VASP, 2 runs (5 atoms): 24 to 82 s each on 16 vCPUs (AMD EPYC).", "r²SCAN relaxation of a film, in VASP (5 atoms): 91 s on 16 vCPUs (Intel Xeon).", "r²SCAN single point of a film, in VASP, 2 runs (5 atoms): 127 to 198 s each on 16 vCPUs (AMD EPYC, Intel Xeon).", "r²SCAN bands of a film, in VASP (5 atoms): 296 s on 16 vCPUs (AMD EPYC).", "r²SCAN single point of a bulk crystal, in VASP (5 atoms): 436 s on 16 vCPUs (Intel Xeon).", "PBEsol bands of a film, in VASP (5 atoms): 116 s on 16 vCPUs (Intel Xeon).", "PBEsol single point of a bulk crystal, in VASP (5 atoms): 243 s on 16 vCPUs (AMD EPYC).", "RPBE bands of a film, in VASP (5 atoms): 150 s on 16 vCPUs (Intel Xeon).", "RPBE single point of a bulk crystal, in VASP (5 atoms): 211 s on 16 vCPUs (Intel Xeon).", "PBEsol bands with spin–orbit coupling of a film, in VASP (5 atoms): 621 s on 16 vCPUs (AMD EPYC)."]}